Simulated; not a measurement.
{"formula": "Ba9Nb2(N3)N9", "space_group": "P-1", "property": "electric field gradients and quadrupole couplings", "method": {"name": "r²SCAN", "program": "dft", "known_error": "In our tests on 74 crystals, 83 quadrupole couplings of various elements lay typically 10% from the measured ones, and within 25% four times in five, though small ones can be far off."}, "notes": ["The gradients are for atoms at rest. Vzz is the tensor's principal value of largest size. A coupling is the size of eQVzz/h, for the isotope's tabulated quadrupole moment Q (Stone, IAEA, INDC(NDS)-0833, 2021). A site's number counts its element's sites in the structure's order.", "The remaining notes are on the crystal's structure and ground state.", "r²SCAN makes azides too stable beside N₂. So an azide can seem stable though the real one would release energy by giving off N₂.", "The gap in r²SCAN is typically 20 to 30% too narrow, by our tests."], "caution": "Some of these results are doubtful; see the notes after them.", "structure": {"cell": {"a": 8.071, "b": 9.693, "c": 12.734, "alpha": 76.91, "beta": 85.91, "gamma": 88.45}, "sites": [["Ba", "2i", 0.0125, 0.1655, 0.0862], ["Ba", "2i", 0.0309, 0.8777, 0.3741], ["Ba", "2i", 0.0433, 0.576, 0.2359], ["Ba", "2i", 0.2326, 0.7994, 0.6501], ["Ba", "2i", 0.2461, 0.4805, 0.4981], ["Ba", "2i", 0.328, 0.9106, 0.1208], ["Ba", "2i", 0.4771, 0.2452, 0.1249], ["Ba", "2i", 0.4871, 0.4366, 0.766], ["Ba", "2i", 0.4915, 0.1192, 0.61], ["Nb", "2i", 0.2282, 0.1384, 0.8399], ["Nb", "2i", 0.238, 0.1965, 0.3783], ["N", "2i", 0.0058, 0.8636, 0.1159], ["N", "2i", 0.0494, 0.3225, 0.4085], ["N", "2i", 0.1771, 0.5732, 0.8873], ["N", "2i", 0.2291, 0.1206, 0.2467], ["N", "2i", 0.2307, 0.5517, 0.9732], ["N", "2i", 0.2368, 0.03, 0.4972], ["N", "2i", 0.2516, 0.2934, 0.7106], ["N", "2i", 0.2863, 0.6907, 0.3231], ["N", "2i", 0.2894, 0.5341, 0.0575], ["N", "2i", 0.2921, 0.9547, 0.8039], ["N", "2i", 0.357, 0.1775, 0.9552], ["N", "2i", 0.445, 0.2991, 0.3785]], "relaxed_in": "r²SCAN", "starting_structure": "a calculated one from the Alexandria database"}, "values": {"sites": {"Ba1": {"Vzz_1e21_V_per_m2": 13.7, "asymmetry": 0.72, "isotope": "137Ba", "quadrupole_coupling_size_MHz": 78.0, "highest_NQR_line_MHz": 42.2}, "Ba2": {"Vzz_1e21_V_per_m2": -11.0, "asymmetry": 0.59, "isotope": "137Ba", "quadrupole_coupling_size_MHz": 62.8, "highest_NQR_line_MHz": 33.2}, "Ba3": {"Vzz_1e21_V_per_m2": 13.7, "asymmetry": 0.58, "isotope": "137Ba", "quadrupole_coupling_size_MHz": 78.2, "highest_NQR_line_MHz": 41.2}, "Ba4": {"Vzz_1e21_V_per_m2": -14.0, "asymmetry": 0.31, "isotope": "137Ba", "quadrupole_coupling_size_MHz": 79.7, "highest_NQR_line_MHz": 40.5}, "Ba5": {"Vzz_1e21_V_per_m2": -21.7, "asymmetry": 0.67, "isotope": "137Ba", "quadrupole_coupling_size_MHz": 124, "highest_NQR_line_MHz": 66.3}, "Ba6": {"Vzz_1e21_V_per_m2": 19.0, "asymmetry": 0.86, "isotope": "137Ba", "quadrupole_coupling_size_MHz": 109, "highest_NQR_line_MHz": 60.7}, "Ba7": {"Vzz_1e21_V_per_m2": 12.4, "asymmetry": 0.82, "isotope": "137Ba", "quadrupole_coupling_size_MHz": 70.7, "highest_NQR_line_MHz": 39.1}, "Ba8": {"Vzz_1e21_V_per_m2": -14.4, "asymmetry": 0.12, "isotope": "137Ba", "quadrupole_coupling_size_MHz": 82.3, "highest_NQR_line_MHz": 41.2}, "Ba9": {"Vzz_1e21_V_per_m2": 10.1, "asymmetry": 0.37, "isotope": "137Ba", "quadrupole_coupling_size_MHz": 57.5, "highest_NQR_line_MHz": 29.4}, "Nb1": {"Vzz_1e21_V_per_m2": 2.97, "asymmetry": 0.29, "Vzz_axis": "at 28° to its shortest bond (to N)", "isotope": "93Nb", "quadrupole_coupling_size_MHz": 23.0, "highest_NQR_line_MHz": 3.8}, "Nb2": {"Vzz_1e21_V_per_m2": -4.61, "asymmetry": 0.42, "Vzz_axis": "at 79° to its shortest bond (to N)", "isotope": "93Nb", "quadrupole_coupling_size_MHz": 35.7, "highest_NQR_line_MHz": 5.86}, "N1": {"Vzz_1e21_V_per_m2": -2.28, "asymmetry": 0.14, "isotope": "14N", "quadrupole_coupling_size_MHz": 1.13, "highest_NQR_line_MHz": 0.887}, "N2": {"Vzz_1e21_V_per_m2": 1.18, "asymmetry": 0.76, "isotope": "14N", "quadrupole_coupling_size_MHz": 0.581, "highest_NQR_line_MHz": 0.546}, "N3": {"Vzz_1e21_V_per_m2": 4.1, "asymmetry": 0.14, "isotope": "14N", "quadrupole_coupling_size_MHz": 2.03, "highest_NQR_line_MHz": 1.59}, "N4": {"Vzz_1e21_V_per_m2": 2.21, "asymmetry": 0.83, "isotope": "14N", "quadrupole_coupling_size_MHz": 1.09, "highest_NQR_line_MHz": 1.05}, "N5": {"Vzz_1e21_V_per_m2": -0.98, "asymmetry": 0.09, "isotope": "14N", "quadrupole_coupling_size_MHz": 0.486, "highest_NQR_line_MHz": 0.376}, "N6": {"Vzz_1e21_V_per_m2": -1.96, "asymmetry": 0.15, "isotope": "14N", "quadrupole_coupling_size_MHz": 0.967, "highest_NQR_line_MHz": 0.762}, "N7": {"Vzz_1e21_V_per_m2": -1.77, "asymmetry": 0.18, "isotope": "14N", "quadrupole_coupling_size_MHz": 0.877, "highest_NQR_line_MHz": 0.697}, "N8": {"Vzz_1e21_V_per_m2": -1.36, "asymmetry": 0.89, "isotope": "14N", "quadrupole_coupling_size_MHz": 0.671, "highest_NQR_line_MHz": 0.653}, "N9": {"Vzz_1e21_V_per_m2": 4.25, "asymmetry": 0.07, "isotope": "14N", "quadrupole_coupling_size_MHz": 2.1, "highest_NQR_line_MHz": 1.61}, "N10": {"Vzz_1e21_V_per_m2": -2.9, "asymmetry": 0.31, "isotope": "14N", "quadrupole_coupling_size_MHz": 1.44, "highest_NQR_line_MHz": 1.19}, "N11": {"Vzz_1e21_V_per_m2": -2.5, "asymmetry": 0.45, "isotope": "14N", "quadrupole_coupling_size_MHz": 1.23, "highest_NQR_line_MHz": 1.06}, "N12": {"Vzz_1e21_V_per_m2": -2.01, "asymmetry": 0.76, "isotope": "14N", "quadrupole_coupling_size_MHz": 0.996, "highest_NQR_line_MHz": 0.936}}}, "ground_state": {"method": "r²SCAN", "program": "dft", "energy_above_hull_meV_per_atom": 61, "magnetic_order": "none"}, "notes_on_the_results": {"notes": ["By Löwdin's projections, Nb1's d orbitals hold 3.64 electrons, and dxy + dx²−y² − (dxz + dyz)/2 − dz² is +0.01, with z along the axis of Vzz; Nb2's d orbitals hold 3.61 electrons, and dxy + dx²−y² − (dxz + dyz)/2 − dz² is −0.01, with z along the axis of Vzz. These counts move charge from anions to cations, so they compare only between sites with like neighbours, and to about 0.03 electron. A positive imbalance makes Vzz more positive, but uneven p orbitals, which aren't counted, often outweigh it.", "Where the asymmetry is near 1, Vzz's sign and axis say little."]}, "run_times": {"this_property": ["r²SCAN single point with electric field gradients (46 atoms, 48 k-points): 84 s on 16 vCPUs (Intel Xeon).", "r²SCAN single point (46 atoms, 48 k-points): 93 s on 16 vCPUs (Intel Xeon).", "Together these used 47 vCPU-minutes."]}}